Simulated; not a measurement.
{"title": "Dissociative adsorption, on bare Al(111): AlCl₃ monomer dissociates at its bond to Cl", "sort": "dissociative adsorption", "process": "Steps of this sort occur in chemical vapour and atomic layer deposition. These molecules and this surface are one of many combinations that were calculated for comparison, and need not be a working process.", "equation": "AlCl₃ → AlCl₂* + Cl*", "notation": "A star marks what is bound to the surface. AlCl₃ arrives as a monomer. Such compounds can form dimers or chains, and the energies leave out what it takes to part those.", "surface": "bare Al(111)", "molecules": ["AlCl₃, aluminium trichloride"], "series": [{"series": "on several surfaces: AlCl₃ monomer dissociates at its bond to Cl", "what_changes": "the surface", "here": "bare Al(111)"}, {"series": "on bare Al(111): MCl₃ dissociates at its bond to Cl", "what_changes": "the central atom M", "here": "Al (monomer)"}, {"series": "on bare Al(111): AlL₃ dissociates at its bond to L", "what_changes": "the ligand L", "here": "Cl (monomer)"}], "method": {"slab": "The slab was cut from the bulk crystal, with 4 atomic layers. The lowest 2 are held at the bulk's places. The cell has r²SCAN+rVV10's own lattice constants. For this record DFT relaxed all but the 32 held atoms of the slab's 64 (Al₆₄), in a periodic cell of 11.28 by 11.28 Å at 120° (1.10 nm²) that is 25 Å high.", "dft": "Plane-wave PAW DFT in our DFT code, with a cutoff of 510 eV (around which the plane waves fade out), a 3×3 mesh of k-points centred on Γ, Gaussian smearing of 0.2 eV and a dipole correction. Each gas is one molecule in a box, at the same cutoff. Structures were converged on r²SCAN+rVV10's own forces, to 0.03 eV/Å unless a doubt says otherwise, by our optimiser, in which a learned potential only chooses the next point. Each energy is then a single point with a search for lower electronic states, magnetic ones included. The values in rev-vdW-DF2 and RPBE are such single points on r²SCAN+rVV10's structures, and not those methods' own minima or saddles. RPBE has no dispersion term, so can put a state that dispersion binds, as it does a large adsorbed molecule, far too high.", "search": "Paths were searched with the potential PET-MAD (PET-MAD-S 1.6, learned from r²SCAN without spin), with D3(BJ) added. From 4 choices of reacting atoms it relaxed 207 poses with the bonds half made, tried to climb from 19 of them to saddles, and drove the bonds from 20 other starts, and found 38 paths, repeats included. The choices were of these sorts: over one Al atom; with the molecule's Al brought to an Al atom bonded to nine Al, and its Cl to an Al atom bonded to nine Al. A second learned potential made 138 further searches for saddles and relaxed 200 poses of the adsorbed gas. 8 of the lowest paths were then tried in DFT. The record gives one that runs downhill from the gas if there is one, and otherwise the lowest, preferring those without side reactions. Each saddle has a negative curvature in DFT, and was followed down on both sides. A lower path, or another reaction altogether, may exist. Any barrier between the gas and the path's start wasn't searched for in DFT.", "zero_point_terms": "They are harmonic, from the vibrations of 5 atoms at and around the reacting bonds, with all the others held. Each is for r²SCAN+rVV10's own states, and needn't suit a method whose value is between others.", "warnings": "The optimiser's points go through the program's interface for dynamics, which can warn of a trajectory's energy whenever the search jumps to an unrelated structure. A real change of electronic state at a given structure shows against its single point, and is then listed as a doubt."}, "known_errors": ["This sort of step missed our check against measurements. Against 10 barriers from the gas to the dissociation of H₂, CH₄ and NH₃ on elemental metals, derived from experiments, r²SCAN+rVV10 was off by 0.34 eV on average (55% of their mean size), and too low in 9. Of 24 differences over 0.3 eV between those cases, r²SCAN+rVV10 had the right sign in 24, and was off by 0.26 eV (35%) on average. Most of the references are for a rigid face, where ours relaxes. That of H₂ on Ru is on the way in from the gas, where ours is a later saddle. No precursor was checked.", "In 97 random steps of this kind, searched with one potential, a second search with twice the tries found a path more than 0.1 eV lower, or one with no barrier, in 16, where barriers averaged 0.9 eV. Three slower ones hadn't ended, and neither search can find a mechanism that wasn't among its routes.", "On our structures, mostly of non-metals, VASP's single points repeated 133 of r²SCAN+rVV10's barriers to 0.008 eV on average (1% of their mean size), and 159 reaction energies to 0.012 eV (1%). A finer k-mesh moved such values by under 0.01 eV on average (under 1%), and by 0.17 eV at most.", "Energies are electronic ones, extrapolated to no smearing, with no zero-point, thermal or entropy terms and no spin–orbit coupling. They hold for this slab and coverage, and the slab's size wasn't varied for this case."], "reacting_bonds": {"site_and_mechanism": "over one Al atom", "bonds_to_break": ["Al65–Cl67"], "pairs_that_the_search_drew_together": ["Al65–Al51", "Cl67–Al51"]}, "outcome": "One saddle was found on the path.", "values": [{"quantity": "barrier", "definition": "The energy of the saddle less that of the path's start.", "eV": {"r²SCAN+rVV10": 0.43, "rev-vdW-DF2": 0.38, "RPBE": 0.35}, "agreement": "The slab's 2 methods with dispersion span 0.05 eV, or 12% of r²SCAN+rVV10's value.", "zero_point_term_to_add_eV": {"r²SCAN+rVV10": -0.02}}, {"quantity": "saddle's energy from the gas", "definition": "The energy of the saddle less that of the reactants apart. It's negative where the saddle lies below the gas's level.", "eV": {"r²SCAN+rVV10": -0.77, "rev-vdW-DF2": -0.87, "RPBE": -0.07}, "agreement": "The slab's 2 methods with dispersion agree on the sign, and span 0.10 eV, or 13% of r²SCAN+rVV10's value. RPBE, without dispersion, has the same sign as r²SCAN+rVV10.", "zero_point_term_to_add_eV": {"r²SCAN+rVV10": -0.02}}, {"quantity": "reverse barrier", "definition": "The energy of the saddle less that of the path's end.", "eV": {"r²SCAN+rVV10": 0.03, "rev-vdW-DF2": 0.04, "RPBE": 0.0}, "agreement": "The slab's 2 methods with dispersion span 0.01 eV.", "zero_point_term_to_add_eV": {"r²SCAN+rVV10": -0.01}}, {"quantity": "adsorption energy", "definition": "The energy of the path's start less that of the reactants apart. It's negative where the gas binds, before it reacts. Only places near the reacting sites were searched.", "eV": {"r²SCAN+rVV10": -1.21, "rev-vdW-DF2": -1.24, "RPBE": -0.42}, "agreement": "The slab's 2 methods with dispersion agree on the sign, and span 0.03 eV, or 2% of r²SCAN+rVV10's value. RPBE, without dispersion, has the same sign as r²SCAN+rVV10.", "zero_point_term_to_add_eV": {"r²SCAN+rVV10": 0.0}}, {"quantity": "reaction energy", "definition": "The energy of the path's end less that of the reactants apart. It's negative where the step releases energy. The product is the minimum in which this path ends, and may not be the lowest.", "eV": {"r²SCAN+rVV10": -0.8, "rev-vdW-DF2": -0.9, "RPBE": -0.07}, "agreement": "The slab's 2 methods with dispersion agree on the sign, and span 0.10 eV, or 12% of r²SCAN+rVV10's value. RPBE, without dispersion, has the same sign as r²SCAN+rVV10.", "zero_point_term_to_add_eV": {"r²SCAN+rVV10": -0.01}}, {"quantity": "reaction energy to the lowest product found", "definition": "The same equation's energy, to the lowest product of a separate search over sites and conformers, which a learned potential proposed and DFT relaxed. No path to that product was calculated. This case's series take this value. Its route or site, before it relaxed: over one Al atom. In it Al65 is bonded to Cl68, Cl66, Al51, Al63 and Al62; Cl67 is bonded to Al55.", "eV": {"r²SCAN+rVV10": -0.86, "rev-vdW-DF2": -0.96, "RPBE": -0.17}, "agreement": "The slab's 2 methods with dispersion agree on the sign, and span 0.10 eV, or 12% of r²SCAN+rVV10's value. RPBE, without dispersion, has the same sign as r²SCAN+rVV10."}], "rate_constants": {"about": "log₁₀ of rates in s⁻¹ over one saddle at one site, by harmonic transition-state theory. Each takes its method's energies, and r²SCAN+rVV10's quantum vibrations of the atoms that the zero-point terms cover, with those under 50 cm⁻¹ raised to that. The spread is that of the methods with dispersion. It isn't the whole error, since tunnelling, other paths, anharmonic motion and the other atoms' entropy are left out. None is given where a barrier is too low for the theory, or from a molecule that the method binds by under 3kT. They haven't been checked against measurements, and aren't rates of growth or etching.", "tables": [{"of": "From the path's start over the saddle. The molecule can desorb instead, so this doesn't rank gases by how readily they react.", "rates": [{"celsius": 100, "log10_per_second": {"r²SCAN+rVV10": 7.5, "rev-vdW-DF2": 8.2, "RPBE": 8.6}, "spread_in_decades": 0.7}, {"celsius": 200, "log10_per_second": {"r²SCAN+rVV10": 8.7, "rev-vdW-DF2": 9.3, "RPBE": 9.6}, "spread_in_decades": 0.6}, {"celsius": 300, "log10_per_second": {"r²SCAN+rVV10": 9.5, "rev-vdW-DF2": 10.0, "RPBE": 10.3}, "spread_in_decades": 0.5}, {"celsius": 400, "log10_per_second": {"r²SCAN+rVV10": 10.1, "rev-vdW-DF2": 10.5, "RPBE": 10.7}, "spread_in_decades": 0.4}]}]}, "states": {"about": "All of these are r²SCAN+rVV10's, unless a key names another method. An atom's number is its place in the cell, and a bonded neighbour is any atom within about 1.3 times the sum of the covalent radii, which at a saddle can be a mere contact. Energies count from the surface before the step, with any arriving gas far away. An imaginary wavenumber is from DFT's curvature along a direction that the optimiser's model gave, so its size is a lower limit. Bader's charges are left out where their basins were doubtful, and on a slab with covalent bonds between like atoms, where their signs can mislead. Löwdin's are on another scale, and are too positive by the electrons that their orbitals miss, as their mean shows. Where a molecule has no bound empty level, its LUMO is a state of its box. The dipole is the whole cell's, and is positive where its positive end is on top.", "in_order": [{"state": "the surface before the step", "is": "a minimum", "bonded_neighbours_Å": {"Al51": "9 Al at 2.82 to 2.83"}, "loewdin_charges_e": {"Al51": 0.05, "mean of all atoms": 0.05}, "work_function_eV": 4.14, "dipole_e_Å": 0.0}, {"state": "the arriving gas", "is": "a molecule of AlCl₃", "lengths_Å": {"Al65–Cl67": 2.07}, "bonded_neighbours_Å": {"Al65": "Cl67 2.07, Cl68 2.07, Cl66 2.07", "Cl67": "Al65 2.07"}, "bader_charges_e": {"Al65": 2.44, "Cl67": -0.81}, "loewdin_charges_e": {"Al65": 1.07, "Cl67": -0.28, "mean of all atoms": 0.06}, "homo_lumo_gap_eV": {"r²SCAN+rVV10": 6.51}}, {"state": "the path's start", "is": "a minimum", "energy_eV": -1.21, "lengths_Å": {"Al65–Cl67": 2.23, "Al65–Al51": 3.17, "Cl67–Al51": 2.55}, "bonded_neighbours_Å": {"Al51": "Cl67 2.55, 10 Al at 2.81 to 3.17", "Al65": "Cl66 2.11, Cl68 2.23, Cl67 2.23, Al56 2.61, Al55 3.17, Al51 3.17", "Cl67": "Al65 2.23, Al51 2.55"}, "loewdin_charges_e": {"Al51": 0.15, "Al65": 0.72, "Cl67": -0.21, "mean of all atoms": 0.05}, "work_function_eV": 4.86, "dipole_e_Å": -0.46, "other_bonds_since_the_reactants": "Al55–Al65, Al55–Cl68 and Al56–Al65 formed"}, {"state": "the saddle", "is": "a saddle", "energy_eV": -0.77, "lengths_Å": {"Al65–Cl67": 3.43, "Al65–Al51": 3.89, "Cl67–Al51": 2.2}, "imaginary_wavenumber_per_cm": 32, "bonded_neighbours_Å": {"Al51": "Cl67 2.20, 9 Al at 2.83 to 3.09", "Al65": "Cl66 2.11, Cl68 2.14, Al56 2.71, Al60 2.72, Al55 3.04", "Cl67": "Al51 2.20"}, "loewdin_charges_e": {"Al51": 0.26, "Al65": 0.65, "Cl67": -0.29, "mean of all atoms": 0.05}, "work_function_eV": 5.17, "dipole_e_Å": -0.65, "other_bonds_since_the_reactants": "Al55–Al65, Al56–Al65 and Al60–Al65 formed"}, {"state": "the path's end", "is": "a minimum", "energy_eV": -0.8, "lengths_Å": {"Al65–Cl67": 3.98, "Al65–Al51": 4.09, "Cl67–Al51": 2.2}, "bonded_neighbours_Å": {"Al51": "Cl67 2.20, 9 Al at 2.84 to 3.06", "Al65": "Cl66 2.10, Cl68 2.22, Al56 2.62, Al60 2.64, Al55 3.05", "Cl67": "Al51 2.20"}, "loewdin_charges_e": {"Al51": 0.26, "Al65": 0.6, "Cl67": -0.3, "mean of all atoms": 0.05}, "work_function_eV": 5.02, "dipole_e_Å": -0.56, "other_bonds_since_the_reactants": "Al55–Al65, Al55–Cl68, Al56–Al65 and Al60–Al65 formed"}]}, "structures": {"about": "Positions in Å of the reacting groups and the atoms that hold them, with the vacuum along +z. The slab is periodic in its plane, so two bonded atoms may be printed a cell apart. The minima and saddles are r²SCAN+rVV10's.", "the path's start": "Al51 2.78 1.60 13.06; Al55 5.68 1.60 13.05; Al56 4.24 4.09 12.95; Al60 7.08 4.09 12.86; Al65 4.24 3.17 15.40; Cl66 4.24 4.58 16.96; Cl67 2.54 1.73 15.59; Cl68 5.93 1.74 15.60", "the saddle": "Al51 2.82 1.63 13.24; Al55 5.65 1.58 12.86; Al56 4.19 4.08 12.87; Al60 7.10 4.11 12.95; Al65 5.58 3.60 15.14; Cl66 5.08 5.12 16.51; Cl67 2.72 1.73 15.43; Cl68 6.31 1.80 16.04", "the path's end": "Al51 2.79 1.62 13.21; Al55 5.67 1.59 13.06; Al56 4.15 4.09 12.90; Al60 7.14 4.11 12.90; Al65 5.64 3.90 15.05; Cl66 5.55 5.14 16.75; Cl67 2.40 1.61 15.37; Cl68 5.91 1.77 15.61"}, "run_times": ["search for the step's paths with the learned potential PET-MAD and D3(BJ) (68 atoms): 2,703 s on 16 vCPUs (AMD EPYC).", "first guesses at the step's saddles with the learned potential PET-MAD and D3(BJ) (68 atoms): 225 s on 16 vCPUs (AMD EPYC).", "searches for saddles and their ends with a learned potential, and not DFT, 3 runs (68 atoms): 4 to 48 s each on one shared H100.", "turning groups about their bonds, with no energies: 2 s on 4 vCPUs (Intel Xeon).", "relaxations with a learned potential, and not DFT, 2 runs (68 atoms): 19 to 43 s each on one shared H100.", "checks of the proposed structures with the learned potential PET-MAD and D3(BJ), 2 runs (68 atoms): 20 to 145 s each on 8 vCPUs (AMD EPYC, Intel Xeon).", "r²SCAN+rVV10 relaxation in our DFT code, with the learned potential PET-MAD choosing the steps, 8 runs (64 to 68 atoms): 28 to 151 s each on 16 vCPUs (AMD EPYC, Intel Xeon).", "r²SCAN+rVV10 single point in our DFT code, with a search for lower electronic states, 11 runs (64 to 68 atoms): 92 to 239 s each on 16 vCPUs (AMD EPYC, AMD EPYC 9755, Intel Xeon).", "r²SCAN+rVV10 relaxation of a molecule in our DFT code, with the learned potential PET-MAD choosing the steps (4 atoms): 19 s on 8 vCPUs (AMD EPYC).", "r²SCAN+rVV10 single point of a molecule in our DFT code, with a search for lower electronic states (4 atoms): 19 s on 8 vCPUs (AMD EPYC).", "r²SCAN+rVV10 search for saddles and their ends in our DFT code, with the learned potential PET-MAD choosing the steps (68 atoms): 1,527 s on 16 vCPUs (Intel Xeon).", "search for the lowest product with the learned potential PET-MAD and D3(BJ) (68 atoms): 289 s on 16 vCPUs (AMD EPYC).", "rev-vdW-DF2 single point in our DFT code, with a search for lower electronic states, 2 runs (64 to 68 atoms): 70 to 144 s each on 16 vCPUs (AMD EPYC, Intel Xeon).", "RPBE single point in our DFT code, with a search for lower electronic states, 2 runs (64 to 68 atoms): 60 to 71 s each on 16 vCPUs (AMD EPYC).", "rev-vdW-DF2 single point of a molecule in our DFT code, with a search for lower electronic states (4 atoms): 13 s on 8 vCPUs (AMD EPYC).", "RPBE single point of a molecule in our DFT code, with a search for lower electronic states (4 atoms): 10 s on 8 vCPUs (AMD EPYC).", "rev-vdW-DF2 single points on 3 structures in our DFT code, with a search for lower electronic states (68 atoms): 438 s on 16 vCPUs (AMD EPYC).", "RPBE single points on 3 structures in our DFT code, with a search for lower electronic states (68 atoms): 153 s on 16 vCPUs (AMD EPYC).", "r²SCAN+rVV10 force constants by finite differences in our DFT code, 4 runs (64 to 68 atoms): 44 to 900 s each on 16 vCPUs (AMD EPYC, Intel Xeon).", "r²SCAN+rVV10 force constants by finite differences in our DFT code (4 atoms): 55 s on 8 vCPUs (AMD EPYC)."]}